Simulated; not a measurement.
{"step": "Rh(CF3C(O)CC(CF3)O)* → Rh* + CF3C(O)CC(CF3)O*", "face": "Rh(100)", "about": "Part of a network of reactions for the thermal atomic layer deposition of Rh on itself. The slab was cut from the crystal at rev-vdW-DF2's lattice (a = 3.811 Å), and is 7.6 Å thick, with its lowest 60% of atoms held. In rev-vdW-DF2 its surface energy is 14% above that of the lowest face that was tried, (111). In rev-vdW-DF2's tests of this slab with Cl, CO and an adatom, a finer k-mesh than the energies' moved an energy of adsorption by up to 0.01 eV (0.6%), a wider cell (where the site was the same) by 0.007 eV (0.4%), and more held layers by 0.02 eV (1.1%), where the percentages are of those energies' mean size.", "method": "Plane-wave PAW DFT in our DFT code. rev-vdW-DF2 made the structures and vibrations, from starts that learned potentials proposed, and r²SCAN+rVV10, optB88-vdW and RPBE are single points on those structures. optB88-vdW is close kin to rev-vdW-DF2, so their agreement shows little, and RPBE has no dispersion, so it binds large fragments too weakly. A star marks what is adsorbed. Each fragment is alone in its cell on a clean face, where a film that grows is crowded and rough. Energies are electronic, with no zero-point energy unless they say so. The slab is Rh125, with its lowest 75 atoms held, in a cell of 1.82 nm² by 25 Å, with a dipole correction. Its k-mesh is 2×2 shifted for structures and 3×3 shifted for energies, which are extrapolated from a Gaussian smearing of 0.2 eV. Each energy had a search for lower electronic states. rev-vdW-DF2's also tested for a magnet, and the other methods have spin only where it found one. Wavenumbers are with the slab held still, so by the reduced mass the stretch of a bond to one of its atoms is too low, by up to about half where that atom is much the lighter. Reactants and products are each at their lowest found, and apart, from runs that aren't among those timed here. Atoms count as bonded within 1.22 times the sum of their covalent radii plus 0.1 Å, and hollows of different stacking aren't told apart.", "search": "The learned potential PET-MAD began 32 scans, and refined the lowest, which it also tried at 24 other places. Another learned potential climbed from 32 copies of the lowest tops. DFT tried 2 of the lowest paths, and a lower one may exist. Moves between sites and conformers are taken to be faster than the step. One calculator jumped between all these structures, which is the likely cause of any warning on its trajectory's energy.", "known_errors": ["Against 15 barriers of small molecules on Ru, Rh, Ir and NiAl, derived from measurements (three are those of functionals that match molecular beams, one of them RPBE), the mean absolute error was 0.41 eV (46% of the mean size) in rev-vdW-DF2, 0.50 (55%) in r²SCAN+rVV10, 0.35 (39%) in optB88-vdW and 0.16 (18%) in RPBE. On average rev-vdW-DF2 put the 7 from the gas 0.56 eV (77%) too low, the 5 splittings on the surface 0.29 eV (31%) too low and the 3 recombinations 0.28 eV (22%) too high. In rev-vdW-DF2, 29 differences between them of over 0.2 eV (0.87 on average) were 58% off, and 86% had the right sign. So rev-vdW-DF2 missed our pass mark (0.2 eV and 25%, with differences under 50% off and 85% right in sign). RPBE met it. Trends between faces are barely tested. No measured case had a halogen, a precursor or a large ligand, or was on Mo or a silicide.", "In all 26 whole reactions that were checked against tabulated enthalpies (of metal halides, carbonyls and RuO₄), all four methods put the way from the gaseous precursor to the film too far uphill, by a mean 1.6 to 1.9 eV a molecule (47% to 57% of the mean size). Their spread doesn't show this error, and how it's shared among the steps is unknown.", "A random 162 steps were searched again on PET-MAD alone, about three times as hard and from another seed. In rev-vdW-DF2 its top was over 0.1 eV lower (about 14% of a typical barrier) in 24, and that much higher in 11. Only 10 of the lower ones were converged saddles that lead to the products, and those were at most 0.5 eV lower.", "As a test of the program alone, VASP made r²SCAN+rVV10 single points on the same structures for 1099 steps of smaller fragments without spin. Its barriers differed from our DFT code's by a mean 0.004 eV (0.6% of their mean size), and by at most 0.03."], "outcome": "The top is a saddle that was converged on DFT's forces, with a negative curvature along its mode. DFT relaxations from its two sides gave the structures before and after it. Those could stop at 0.05 eV/Å, so either may be a shelf and no true minimum. The Rh–F distance is already 2.54 Å in the minimum before this saddle, as such a bond is stretched in the reactant too.", "top_above_the_reactants_eV": {"rev-vdW-DF2": 0.71, "r²SCAN+rVV10": 0.8, "optB88-vdW": 0.68, "RPBE": 0.6, "range": "0.20 eV, 29% of their mean size (0.12 eV without RPBE)"}, "reaction_energy_eV": {"rev-vdW-DF2": -0.18, "r²SCAN+rVV10": -0.1, "optB88-vdW": -0.19, "RPBE": -0.32, "range": "0.22 eV, 111% of their mean size (0.09 eV without RPBE)", "signs": "agree"}, "rates": {"about": "By transition-state theory, at kT/h over the highest in free energy of the top and the two sides, with no tunnelling, diffusion or count of equivalent paths. Where two fragments meet, a constant is per site, and is to be multiplied by both coverages. The adsorbate's atoms vibrate harmonically on a rigid slab, with imaginary modes and those under 50 cm⁻¹ raised to that, which understates the entropy of what is loosely bound.", "°C": [200, 300, 400], "forward": {"rev-vdW-DF2_zero_point_change_to_the_top_eV": -0.01, "rev-vdW-DF2_prefactor_over_the_top_at_300_°C_per_s": "4.3e+12", "log10_rate_constant_per_s": {"rev-vdW-DF2": [5.1, 6.4, 7.4], "r²SCAN+rVV10": [4.1, 5.6, 6.7], "optB88-vdW": [5.4, 6.7, 7.6], "RPBE": [6.3, 7.4, 8.2], "range": [2.2, 1.8, 1.5], "range_without_RPBE": [1.3, 1.1, 0.9]}}, "backward": {"rev-vdW-DF2_zero_point_change_to_the_top_eV": -0.01, "rev-vdW-DF2_prefactor_over_the_top_at_300_°C_per_s": "1.9e+12", "log10_rate_constant_per_s": {"rev-vdW-DF2": [2.9, 4.5, 5.7], "r²SCAN+rVV10": [2.7, 4.4, 5.6], "optB88-vdW": [3.1, 4.7, 5.8], "RPBE": [2.6, 4.3, 5.5], "range": [0.5, 0.4, 0.3], "range_without_RPBE": [0.4, 0.3, 0.2]}}}, "in_rev-vdW-DF2": {"apart": {"Rh(CF3C(O)CC(CF3)O)*": "Rh to 4 Rh; O to 2 Rh (×2); C to 1 Rh (×2); C to 2 Rh", "Rh*": "Rh to 4 Rh", "CF3C(O)CC(CF3)O*": "O to 2 Rh (×2); C to 1 Rh (×2); C to 2 Rh"}, "along_the_path": {"before": {"eV_against_the_top_on_the_structures_mesh": -0.71, "parting_Rh1–F9_Å": 2.54, "bonded": "Rh to 4 Rh; O to 2 Rh (×2); C to 1 Rh (×2); C to 2 Rh"}, "top": {"eV_against_the_top_on_the_structures_mesh": 0.0, "parting_Rh1–F9_Å": 3.04, "bonded": "Rh to 2 Rh; O to 2 Rh (×2); C to 1 Rh (×2); C to 2 Rh"}, "after": {"eV_against_the_top_on_the_structures_mesh": -0.94, "parting_Rh1–F9_Å": 3.99, "bonded": "Rh to 4 Rh; O to 2 Rh (×2); C to 1 Rh (×2); C to 2 Rh"}}, "at_the_top": {"bonds_to_the_slab_Å": {"Rh1–Rh(s)": [2.36, 2.36], "O2–Rh(s)": [2.08, 2.21], "C3–Rh(s)": [2.33], "C4–Rh(s)": [2.01, 2.01], "C5–Rh(s)": [2.31], "O6–Rh(s)": [2.09, 2.2]}, "own_bonds_Å": {"O2–C3": 1.35, "C3–C4": 1.42, "C4–C5": 1.42, "C5–O6": 1.35, "C5–C7": 1.53, "C7–F8": 1.35, "C7–F9": 1.36, "C7–F10": 1.35, "C3–C11": 1.53, "C11–F12": 1.36, "C11–F13": 1.35, "C11–F14": 1.35}, "bader_charge_e": -1.15, "bader_charges_e": {"Rh1": 0.07, "O2": -0.98, "C3": 0.58, "C4": -0.2, "C5": 0.58, "O6": -0.98, "C7": 1.76, "F8": -0.63, "F9": -0.64, "F10": -0.61, "C11": 1.77, "F12": -0.61, "F13": -0.63, "F14": -0.63}, "work_function_eV": {"clean": 5.37, "with_it": 5.49}, "d_band_centre_of_the_bonded_atoms_when_clean_eV": -1.69, "largest_move_of_a_slab_atom_Å": 0.23, "wavenumbers_cm-1": "74i 43 49 50 54 62 73 135 135 151 161 185 187 188 277 307 356 358 397 440 459 479 488 517 551 578 596 619 665 674 734 807 1023 1052 1071 1080 1093 1112 1177 1191 1228 1478", "structure_Å": "Rh1 0.00 0.00 1.81; O2 -4.22 -1.10 1.65; C3 -4.69 0.13 1.96; C4 -4.08 1.32 1.52; C5 -3.47 2.52 1.97; O6 -3.93 3.75 1.64; C7 -2.64 2.55 3.26; F8 -1.62 3.43 3.19; F9 -2.12 1.33 3.54; F10 -3.42 2.91 4.30; C11 -5.58 0.13 3.20; F12 -4.84 -0.16 4.30; F13 -6.15 1.33 3.40; F14 -6.57 -0.80 3.13; Rh(s) -0.02 -1.52 0.01; Rh(s) 0.01 1.51 -0.01; Rh(s) -2.68 -1.37 0.10; Rh(s) -5.52 -1.41 0.05; Rh(s) -5.52 1.29 0.11; Rh(s) -2.58 1.38 0.17; Rh(s) -2.63 4.09 0.04; Rh(s) -5.44 4.02 0.07"}}, "notes": ["Whatever has over nine atoms other than H is in a wider cell than the rest. Each energy is taken against its own cell's clean slab."], "doubts": ["Some of these results are doubtful; see the notes after them."], "notes_on_the_results": {"doubts": ["Rh(CF3C(O)CC(CF3)O)* has a ligand that touches its Rh only by another atom than the usual O, which is 3.32 Å away."]}, "run_times": ["a search for a fragment's poses with the learned potential PET-MAD (139 atoms): 2,265 s on 16 vCPUs (Intel Xeon).", "a search for a step's saddles with the learned potential PET-MAD (139 atoms): 2,213 s on 16 vCPUs (AMD EPYC).", "rev-vdW-DF2 search for a saddle and its ends in our DFT code, with the learned potential PET-MAD choosing the steps, 3 runs (139 atoms): 1,310 to 2,481 s each on 16 vCPUs (AMD EPYC, Intel Xeon).", "rev-vdW-DF2 relaxation of a slab in our DFT code (125 atoms): 209 s on 16 vCPUs (Intel Xeon).", "a run of our DFT code that needed more memory, 2 runs (125 to 139 atoms): 337 to 912 s each on 16 vCPUs (AMD EPYC, Intel Xeon).", "rev-vdW-DF2 single point on a slab in our DFT code, with a search for lower electronic states, 2 runs (125 to 139 atoms): 1,073 to 1,245 s each on 32 vCPUs (AMD EPYC, Intel Xeon).", "r²SCAN+rVV10 single point on a slab in our DFT code, with a search for lower electronic states, 2 runs (125 to 139 atoms): 561 to 955 s each on 16 vCPUs (Intel Xeon).", "optB88-vdW single point on a slab in our DFT code, with a search for lower electronic states, 2 runs (125 to 139 atoms): 151 to 338 s each on 16 vCPUs (AMD EPYC, Intel Xeon).", "RPBE single point on a slab in our DFT code, with a search for lower electronic states, 2 runs (125 to 139 atoms): 130 to 285 s each on 16 vCPUs (AMD EPYC, Intel Xeon).", "rev-vdW-DF2 single point on a slab in our DFT code, with a search for lower electronic states (125 atoms): 210 s on 16 vCPUs (Intel Xeon).", "searches for saddles and their ends with a learned potential, and not DFT (139 atoms): 40 s on one shared H100.", "rev-vdW-DF2 force constants of an adsorbate by finite differences in our DFT code, 3 runs (139 atoms): 1,870 to 6,267 s each on 16 vCPUs (Intel Xeon)."]}